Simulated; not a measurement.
{"formula": "CsRbPdBr4", "space_group": "Pmmm", "property": "electric field gradients and quadrupole couplings", "method": {"name": "r²SCAN+rVV10", "program": "dft", "known_error": "In our tests on 74 crystals, 83 quadrupole couplings of various elements lay typically 10% from the measured ones, and within 25% four times in five, though small ones can be far off."}, "notes": ["The gradients are for atoms at rest. Vzz is the tensor's principal value of largest size. A coupling is the size of eQVzz/h, for the isotope's tabulated quadrupole moment Q (Stone, IAEA, INDC(NDS)-0833, 2021).", "The remaining notes are on the crystal's structure and ground state.", "In our tests on compounds of Rh, Ir, Pd, Pt or Au with oxygen or a halogen, the gap in r²SCAN+rVV10 was typically 30 to 50% narrower than HSE06's, which may itself be too wide."], "structure": {"cell": {"a": 4.602, "b": 7.464, "c": 7.821}, "sites": [["Cs", "1a", 0, 0, 0], ["Rb", "1g", 0, 0.5, 0.5], ["Pd", "1d", 0.5, 0, 0.5], ["Br", "4v", 0.5, 0.2345, 0.2791]], "relaxed_in": "r²SCAN+rVV10", "starting_structure": "a calculated one from the Open Quantum Materials Database"}, "values": {"sites": {"Cs": {"Vzz_1e21_V_per_m2": 3.47, "asymmetry": 0.01, "isotope": "133Cs", "quadrupole_coupling_size_MHz": 0.287, "highest_NQR_line_MHz": 0.062}, "Rb": {"Vzz_1e21_V_per_m2": -1.83, "asymmetry": 0.78, "isotope": "87Rb", "quadrupole_coupling_size_MHz": 5.92, "highest_NQR_line_MHz": 3.25}, "Pd": {"Vzz_1e21_V_per_m2": null}, "Br": {"Vzz_1e21_V_per_m2": 37.1, "asymmetry": 0.17, "Vzz_axis": "towards a neighbouring Pd", "isotope": "79Br", "quadrupole_coupling_size_MHz": 277, "highest_NQR_line_MHz": 139}}}, "ground_state": {"method": "r²SCAN+rVV10", "program": "dft", "energy_above_hull_meV_per_atom": 16, "magnetic_order": "none"}, "notes_on_the_results": {"notes": ["In 10²¹ V/m², Vzz comes out as −18.5 (asymmetry 0.00) at Pd. That isn't given as a value, since it's what is left of large parts that cancel, on which our codes have disagreed.", "By Löwdin's projections, Br's p orbital along the axis of Vzz holds 1.60 electrons, and the two across it 1.91 each on average. These counts move charge from anions to cations, so they compare only between sites with like neighbours, and to about 0.03 electron. In our tests such counts followed large changes of a gradient, but not always those of about 10%."]}, "run_times": {"this_property": ["r²SCAN+rVV10 single point with electric field gradients (7 atoms, 144 k-points): 27 s on 4 vCPUs (Intel Xeon).", "r²SCAN+rVV10 single point (7 atoms, 144 k-points): 28 s on 4 vCPUs (Intel Xeon).", "Together these used 3.7 vCPU-minutes."]}}